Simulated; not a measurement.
{"defect": "interstitial H", "place": "1.6 Å from the electrode's outer plane at interface 1", "stack": "amorphous HfO₂ between W(110) electrodes", "series": ["Interstitial H, in a stack of amorphous HfO₂ between W(110) electrodes, by its depth", "Interstitials at interface 1, in a stack of amorphous HfO₂ between W(110) electrodes, by the element", "Interstitial H at the interface, for amorphous HfO₂ between electrodes, by the electrode"], "model": "The clean cell has 236 atoms and an area of 114 Å², with sides of 10.4 and 11.0 Å. It repeats the electrode and the oxide with no vacuum, so it's a shorted capacitor with two interfaces, whose outer planes of metal are 19.4 Å apart. The electrode is 5 atomic planes of bcc W(110). It has r²SCAN's lattice. The oxide has its exact formula, with no further oxygen for the electrode. So thin a glass lies partly in layers along the electrodes. In r²SCAN this glass's bands lie about 0.3 eV lower in its middle than near its faces, which a charged defect feels, and which the given edges average out. The learned potential PET-MAD melted the oxide and cooled it over 19 ps to its bulk's density, with springs that kept the electrode whole and the layers from mixing. r²SCAN took one of 2 such stacks, in which less space charge was frozen than in the lowest, moved oxygen between its faces and its middle to let out a frozen charge, tried 56 local disturbances on it (none of the last round lowered it by over 0.06 eV), and relaxed its atoms and period. It is one model, and a real interface has many structures. A barrier comes from a straight line through the oxide's inner potentials, extended towards the metal, though in a glass they can bend. ", "method": "Plane-wave PAW DFT, with waves that fade out about a cutoff of 510 eV and end at 561, a shifted 2×2×1 k-mesh and 0.2 eV of Gaussian smearing, extrapolated to none. The meta-GGA r²SCAN relaxed all the atoms. The screened hybrid HSE06, the meta-GGA LAK and the GGA PBEsol are single points on its structures. Each functional's last run had a search for lower electronic states, and a free spin unless a note says otherwise. A hybrid gives the oxide the widest gap of these, and is the least suited to the metal. The learned potential PET-MAD tried it in 14 voids of this region, and relaxed 26 more starts around the best. r²SCAN relaxed 5 of the resulting forms. Before r²SCAN's lowest form was chosen, another learned potential relaxed 64 distortions of the best so far, and r²SCAN relaxed 2 of the new forms that it gave. The lattice is the clean stack's. Every formation energy includes r²SCAN's step to a 4×4×1 mesh, which is +0.01 eV. The oxide's band edges are its bulk's in the same functional, lined up by the potential at its inner atoms. A glass's lie in the tails of its bands. The cell is neutral, so any charge on the defect comes from the electrodes, whose Fermi level sets it. Every value is for this cell's 8.8 × 10¹³ defects per cm², with no correction to a lone defect. Inside the oxide that density favours smaller charges, lowers a positive defect's levels and raises a negative one's. No value has vibrations or temperature.", "known_errors": "Against 10 measured barriers for electrons, in stacks with stoichiometric interfaces, HSE06 was 1.34 eV off on average (42% of their size), mostly too low. That failed our check, as it did no better between like cases than predicting no change. Against 8 measured barriers for electrons, in stacks with oxidised interfaces, HSE06 was 0.80 eV off on average (25% of their size), mostly too low. That failed our check, as it did no better between like cases than predicting no change. A defect's shift of the barrier had the measured sign in 9 of 9 cases in HSE06, as a median over sites, though 7 of those medians were under 0.1 eV. No formation energy or size of a shift was checked. Where this model's barriers differ from a real gate's, a defect inside the oxide can take another charge there, and its energy differs by about its charge times that. In r²SCAN, doubling the cell's area (at one k-point) lowered the formation energies of charged defects inside the oxide by 0.07 to 0.21 eV in HfO₂ (four cases, averaging 3.5% of their mean size) and by 0.4 to 0.5 eV in SiO₂ (three, 23%). It moved two in amorphous Al₂O₃ by −0.1 and +0.7 eV, the second of which had rebuilt the small cell's glass, and two at an interface by up to 0.06 eV. A harder search, from other random starts, agreed within 0.02 eV in 22 of 23 sampled cases, and lowered one O vacancy in a glass by 1.4 eV (23%). Both used only PET-MAD. Further starts from another learned potential lowered 5 of 50 cases by over 0.1 eV, by a median of 0.4 eV (19%) and up to 4.8, and the method says whether this case had those. No search annealed, so a lower form can still be missed, above all in a glass.", "conventions": "A formation energy exchanges atoms with H₂ molecules. Edges and peaks count from the Fermi level, and the near atoms' places from the defect, with z rising through the oxide from interface 1 to 2. The barrier runs from the Fermi level to the oxide's conduction edge. The bands' shift fades towards a far electrode because the two are shorted. The barrier's shift follows that of the bands back to the nearer interface, and a positive one raises the electrode's effective work function. A peak is one in the density of Kohn–Sham states on the oxide's atoms near the defect, between −5 and +2.8 eV, and isn't a charge transition level. An orbital of both spins that lay wholly on those atoms would count as two states.", "formation_energy_eV": {"HSE06": -0.79, "LAK": -0.72, "r²SCAN": -0.74, "PBEsol": -0.81}, "electron_barrier_of_the_clean_interface_eV": {"HSE06": 1.6, "LAK": 1.29, "r²SCAN": 1.22, "PBEsol": 1.01}, "shift_of_that_barrier_eV": {"HSE06": 0.03, "LAK": 0.02, "r²SCAN": 0.02, "PBEsol": 0.02}, "agreement_of_the_functionals": {"formation_energy": "the same sign in all, with a spread of 0.09 eV, or 12% of its mean size", "shift_of_the_barrier": "within 0.02 eV of zero in some, with a spread of 0.01 eV"}, "relaxed_structure": {"r²SCAN": {"bonds_angstrom": {"H237": {"W75": 1.78, "Hf167": 2.14}}, "largest_move_of_a_host_atom_angstrom": {"within 5 Å": 0.09, "beyond": 0.04}, "near_atoms_angstrom": {"H237": [0.0, 0.0, 0.0], "W75": [0.77, -0.33, -1.57], "Hf167": [1.76, -0.41, 1.14], "W68": [-1.86, 0.27, -1.66], "O189": [1.23, 1.4, 1.82], "O143": [-1.98, -0.03, 1.99], "O128": [0.58, -1.89, 2.02], "O170": [-0.95, 2.77, 0.07], "W71": [0.44, 2.34, -1.72], "O92": [-1.61, -2.63, 0.63], "W72": [-1.53, -2.46, -1.38], "Hf134": [0.99, 3.19, 0.82], "W79": [1.13, -2.97, -1.55], "O82": [-3.56, -0.12, -0.39], "Hf216": [-1.46, -1.71, 3.0], "Hf140": [0.24, -3.78, 1.02], "O232": [1.75, -0.31, 3.5]}}}, "other_minima_without_the_electronic_search": {"r²SCAN": [{"eV_higher": 0.06, "bonded_to": "two W"}, {"eV_higher": 0.21, "bonded_to": "two W and one Hf"}, {"eV_higher": 0.35, "bonded_to": "two W and one Hf"}]}, "electrons": {"HSE06": {"oxide_edges_nearest_the_defect_in_the_clean_stack_eV": {"valence": -3.96, "conduction": 1.6}, "those_edges_as_the_layer_of_defects_shifts_them_eV": {"valence": -3.93, "conduction": 1.63}, "peaks_that_it_adds_in_that_gap": "none found", "bader_electrons_gained_by_the_electrode": -0.38, "bader_charges": {"H237": -0.46, "W75": -0.1, "Hf167": 2.42}, "their_changes_from_the_clean_stack": {"W75": 0.32, "Hf167": 0.06}, "spin_on_the_near_atoms_muB": 0.0, "shift_of_the_oxide's_bands_eV_by_distance_from_that_interface": {"4 Å": 0.03, "7 Å": 0.02, "10 Å": 0.02, "12 Å": 0.01, "15 Å": 0.01}}, "LAK": {"oxide_edges_nearest_the_defect_in_the_clean_stack_eV": {"valence": -3.3, "conduction": 1.29}, "those_edges_as_the_layer_of_defects_shifts_them_eV": {"valence": -3.27, "conduction": 1.31}, "peaks_that_it_adds_in_that_gap": "none found", "bader_electrons_gained_by_the_electrode": -0.41, "bader_charges": {"H237": -0.5, "W75": -0.1, "Hf167": 2.43}, "their_changes_from_the_clean_stack": {"W75": 0.33, "Hf167": 0.08}, "spin_on_the_near_atoms_muB": 0.02, "shift_of_the_oxide's_bands_eV_by_distance_from_that_interface": {"4 Å": 0.02, "7 Å": 0.02, "10 Å": 0.01, "12 Å": 0.01, "15 Å": 0.01}}, "r²SCAN": {"oxide_edges_nearest_the_defect_in_the_clean_stack_eV": {"valence": -3.22, "conduction": 1.22}, "those_edges_as_the_layer_of_defects_shifts_them_eV": {"valence": -3.2, "conduction": 1.24}, "peaks_that_it_adds_in_that_gap": "none found", "bader_electrons_gained_by_the_electrode": -0.38, "bader_charges": {"H237": -0.47, "W75": -0.08, "Hf167": 2.36}, "their_changes_from_the_clean_stack": {"W75": 0.32, "Hf167": 0.07}, "spin_on_the_near_atoms_muB": 0.0, "shift_of_the_oxide's_bands_eV_by_distance_from_that_interface": {"4 Å": 0.02, "7 Å": 0.01, "10 Å": 0.01, "12 Å": 0.01, "15 Å": 0.01}}, "PBEsol": {"oxide_edges_nearest_the_defect_in_the_clean_stack_eV": {"valence": -2.88, "conduction": 1.01}, "those_edges_as_the_layer_of_defects_shifts_them_eV": {"valence": -2.87, "conduction": 1.02}, "peaks_that_it_adds_in_that_gap": "none found", "bader_electrons_gained_by_the_electrode": -0.33, "bader_charges": {"H237": -0.41, "W75": -0.08, "Hf167": 2.24}, "their_changes_from_the_clean_stack": {"W75": 0.27, "Hf167": 0.06}, "spin_on_the_near_atoms_muB": 0.0, "shift_of_the_oxide's_bands_eV_by_distance_from_that_interface": {"4 Å": 0.02, "7 Å": 0.01, "10 Å": 0.01, "12 Å": 0.01, "15 Å": 0.0}}}, "run_times": ["survey of an interstitial's places with the learned potential PET-MAD (237 atoms): 164 s on 16 vCPUs (Intel Xeon).", "search of the defect's forms with the learned potential PET-MAD (237 atoms): 276 s on 16 vCPUs (Intel Xeon).", "relaxation with r²SCAN, 8 runs (236 to 237 atoms): 138 to 963 s each on 16 vCPUs (AMD EPYC, Intel Xeon).", "single point with r²SCAN, 4 runs (236 to 237 atoms): 283 to 1,098 s each on 32 vCPUs (AMD EPYC, Intel Xeon).", "relaxations with a learned potential, and not DFT (237 atoms): 14 s on one shared H100.", "single point with HSE06, 2 runs (236 to 237 atoms): 273 to 274 s each on one H200.", "single point with LAK (236 atoms): 3,771 s on 32 vCPUs (AMD EPYC).", "single point with LAK (237 atoms): 123 s on one H100.", "single point with PBEsol, 2 runs (236 to 237 atoms): 424 to 627 s each on 32 vCPUs (AMD EPYC)."]}